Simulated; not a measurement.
{"formula": "Y8GeTe4S3", "space_group": "R-3m", "property": "relaxed structure and formation energy", "method": {"name": "r²SCAN+rVV10", "program": "dft"}, "notes": ["A learned potential took the relaxation's first steps, and DFT finished it. No distortion of lower symmetry was looked for, except any that an order of spins or orbitals brings, so the crystal may be unstable against one.", "The values with spin–orbit coupling rest on a further run, with no atom moved. All the others leave it out.", "The hull is built from a list of measured and predicted phases of these elements, in the same method. Most of those were relaxed by a learned potential and then loosely by DFT, which in a few left the potential's cell as it was.", "In our tests the cohesive energies of 22 transition metals missed by 0.4 eV per atom on average, and a compound carries its elements' errors in proportion.", "The states at the Fermi level are averaged over about 0.1 eV.", "A label such as Y1 counts that element's sites, in the structure's order.", "Our list of phases has no other structure of this formula, so none was compared."], "values": {"formation_energy_eV_per_atom": -1.83, "energy_above_hull_meV_per_atom": 24, "cohesive_energy_eV_per_atom": 5.46, "band_gap_eV": 0.0, "states_at_fermi_level_per_eV_per_atom": 0.41, "unenhanced_sommerfeld_coefficient_mJ_per_K2_per_mol_of_atoms": 0.96, "density_g_per_cm3": 5.68, "volume_Å3_per_atom": 25.39, "magnetic_order": "none", "formation_energy_with_spin_orbit_eV_per_atom": -1.826, "band_gap_with_spin_orbit_eV": 0.0, "states_at_fermi_level_with_spin_orbit_per_eV_per_atom": 0.41, "dimensions_of_bonding": 3, "is_polar": false, "nearest_neighbours_Å": {"Y–S": 2.77, "Y–Ge": 2.8, "Y–Te": 3.1}, "neighbours": {"Y1": "3 S at 2.77 Å and 3 Te at 3.14 Å [YS₃Te₃ octahedron, angles 81 to 96°]", "Y2": "2 S at 2.78 Å, 1 Ge at 2.80 Å and 3 Te (1 at 3.10 and 2 at 3.12 Å)", "Ge": "6 Y at 2.80 Å [octahedron, angles 85 to 95°]", "Te1": "6 Y at 3.10 Å", "Te2": "6 Y (4 at 3.12 and 2 at 3.14 Å)", "S": "6 Y (2 at 2.77 and 4 at 2.78 Å)"}, "shortest_distances_of_other_pairs_Å": {"Y–Y": 3.74}, "lowest_mixture_of_other_formulas": [{"formula": "Y2TeS", "space_group": "P6_3/mmc", "share_of_atoms": 0.6, "formation_energy_eV_per_atom": -1.982, "structure_is_by_analogy": true}, {"formula": "Y3GeTe2", "space_group": "C2/m", "share_of_atoms": 0.3, "formation_energy_eV_per_atom": -1.526, "structure_is_by_analogy": true}, {"formula": "Y4GeS3", "space_group": "I4/mmm", "share_of_atoms": 0.1, "formation_energy_eV_per_atom": -2.073, "structure_is_by_analogy": true}], "energy_above_that_mixture_meV_per_atom": 24}, "structure": {"cell": {"a": 8.19, "c": 20.983}, "sites": [["Y", "6c", 0, 0, 0.265], ["Y", "18h", 0.1657, 0.8343, 0.5965], ["Ge", "3a", 0, 0, 0], ["Te", "3b", 0, 0, 0.5], ["Te", "9d", 0.5, 0, 0.5], ["S", "9e", 0.5, 0, 0]], "relaxed_in": "r²SCAN+rVV10", "before_relaxation": {"source": "a calculated one from the Alexandria database", "space_group": "R-3m", "cell": {"a": 8.236, "c": 21.106}, "sites": [["Y", "6c", 0, 0, 0.2651], ["Y", "18h", 0.1655, 0.8345, 0.5966], ["Ge", "3a", 0, 0, 0], ["Te", "3b", 0, 0, 0.5], ["Te", "9d", 0.5, 0, 0.5], ["S", "9e", 0.5, 0, 0]]}}, "notes_on_the_results": {"notes": ["Through its 3 Te and 3 S, Y1 shares edges with 12 Y, and corners with 6 Y (Y–S/Te–Y 180°). Through its 3 Te and 2 S, Y2 shares edges with 8 Y, and corners with 9 Y (Y–S/Te–Y 83 to 180°). That count leaves out Ge.", "The formation energy is relative to hcp Y (ferromagnetic in r²SCAN+rVV10, unlike the real metal; the moments lower that metal by about 40 meV per Y atom), diamond Ge, trigonal Te and orthorhombic S₈.", "No lower state came from starting with parallel spins."], "on_the_method": {"known_error": "On compounds with a large volume per atom in our tests, it missed measured formation enthalpies by 0.06 eV per atom and volumes by 1.7% on average. Its competing phases and elements may have used any of our builds. Put on one zero, their energies agreed within 0.13 meV per atom in nine of ten, but about one magnetic run in fifty ended in another state."}}, "run_times": {"relaxation_and_ground_state": ["The learned potential PET-MAD, first guess at the structure, which DFT may not use (16 atoms): 14 s on 4 vCPUs (AMD EPYC).", "r²SCAN+rVV10 single point, 2 runs (16 atoms): 13 s (108 k-points, light settings) and 15 s (3×3×3 k-mesh, spin-polarised) on 4 vCPUs (AMD EPYC).", "r²SCAN+rVV10 single point, 3 runs (16 atoms): from 13 s (108 k-points, spin-polarised, light settings) to 20 s (8×8×8 k-mesh) on 16 vCPUs (AMD EPYC), summing to 46 s.", "r²SCAN+rVV10 relaxation (16 atoms, 98 k-points, 5 steps): 11 s on 16 vCPUs (AMD EPYC).", "r²SCAN+rVV10 single point with band energies (16 atoms, 5×5×5 k-mesh, bands at 65 k-points): 14 s on 16 vCPUs (AMD EPYC).", "r²SCAN+rVV10 single point with density of states (16 atoms, 4×4×4 k-mesh, 8×8×8 k-mesh for the density of states): 11 s on 16 vCPUs (AMD EPYC).", "r²SCAN+rVV10+SOC single point with density of states (16 atoms, 4×4×4 k-mesh, 8×8×8 k-mesh for the density of states): 53 s on 16 vCPUs (AMD EPYC).", "Together these used 39 vCPU-minutes."]}}